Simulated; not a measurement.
{"formula": "Ga2O3", "space_group": "C2/m", "property": "point defect", "of": {"defect": "interstitial Mn"}, "method": {"name": "HSE06 supercell at one k-point, with the atoms relaxed from where r²SCAN left them after a search in PBEsol, and corrected for its size", "program": "VASP 6.6.1, with our DFT code for the band gap and the permittivities, and pydefect 0.10.1 for the correction", "known_error": "Twelve levels of V to Ni in five semiconductors, none an oxide or halide, lay 0.2 eV too near the valence band on average and up to 0.75; those tests had no relaxation in the hybrid. This method failed a later check on impurities of many sorts, though it would have passed without the cases in Ge. It missed 11 of 52 measured levels, and we allowed at most a fifth. With each missed one put at a band edge, it was off by 17% of the gap on average, and a guess of mid-gap by 24%. That leaves out 54 more, which it hadn't settled or hadn't been run for. Of the 33 in hosts other than Ge it missed 2, and was off by 9%, against that guess's 24%."}, "notes": ["Charges from +7 to +1 were calculated, in a supercell of 80 atoms whose images lie 9.5 Å apart. There, at one mean-value k-point, away from Γ, VASP relaxed 76 defect structures with PBEsol, and then, with r²SCAN, the best at each charge that the defect held. A relaxation stops, often at its first step in the second functional, once it is predicted to gain under 4 meV more in the first or 8 meV in the second, and that gain is counted. One that runs out of steps may have up to 50 meV left. The size correction (after Kumagai and Oba) uses a static permittivity of 10.0 to 12.4 by axis.", "Only its likeliest places were calculated, so a lower one may have been missed.", "The remaining notes are on the crystal's structure and ground state.", "The gap in r²SCAN is typically 20 to 30% too narrow, by our tests."], "caution": "Some of these results are doubtful; see the notes after them.", "structure": {"cell": {"a": 12.255, "b": 3.039, "c": 5.808, "beta": 103.81}, "sites": [["Ga", "4i", 0.0905, 0, 0.2948], ["Ga", "4i", 0.3413, 0, 0.1855], ["O", "4i", 0.1642, 0, 0.6092], ["O", "4i", 0.1733, 0, 0.0635], ["O", "4i", 0.4963, 0, 0.7562]], "relaxed_in": "r²SCAN", "starting_structure": "a measured one from the Crystallography Open Database"}, "values": {"stable_charges": null, "transition_levels": null}, "ground_state": {"method": "r²SCAN", "program": "our DFT code", "energy_above_hull_meV_per_atom": 0, "magnetic_order": "none"}, "notes_on_the_results": {"notes": ["The defect's levels aren't settled, since at a charge of +2 a run didn't finish or didn't settle. The study goes on without counting those runs of the defect, so none of the numbers below is settled.", "VASP then relaxed the perfect cell and eight of the defect's structures in HSE06, on the same lattice. The perfect cell's atoms moved by up to 0.01 Å, which gained 0.03 eV, and the defect's structures were given the same moves beforehand. The valence-band top is the perfect cell's highest level, moved by r²SCAN's step from its k-point to the true top. The gap of 4.21 eV is HSE06's by our DFT code on r²SCAN's structure, plus the 0.03 eV by which relaxing widened it at the cell's k-point.", "Its levels in HSE06 aren't settled, since not every run finished soundly.", "Counting from the valence-band top, the study from r²SCAN's energies, in HSE06's gap of 4.18 eV on r²SCAN's structure, has (+4/+3) at 1.56 eV; (+3/+1) unsettled at 2.82 eV; (+1/0) not settled.", "These further numbers aren't settled. By HSE06's own states, at +5, +4, +3 and +1, (+4/+3) lies 0.99 eV above the valence-band top, and (+3/+1) lies 1.41 eV below the conduction-band bottom.", "No functional gave this defect settled charges or levels, so there are none to compare.", "Across a series of dopants between the atoms in this crystal, r²SCAN, HSE06 and DD-RSH-CAM mostly agree on the trend of the levels that all three give as values. Among 9 dopants, 30 pairs of those levels have the same charges and lie at least 5% of the gap apart in some functional, and all three put 28 of these pairs in the same order. That leaves out any level that one of them doesn't settle, on which they may agree less. On whether a dopant can turn positive, negative, both or neither anywhere in the gap, they agree for 9 of the 9 whose stable charges all three give."]}, "run_times": {"this_property": ["Our DFT code, r²SCAN single point (10 atoms, 96 k-points): 14 s on 4 vCPUs (Intel Xeon).", "Our DFT code, HSE06 single point with band energies (10 atoms, 72 k-points, bands at 5 k-points): 32 s on 16 vCPUs (Intel Xeon).", "Our DFT code, r²SCAN single point with band energies (10 atoms, 200 k-points, bands at 4 k-points): 5 s on 4 vCPUs (Intel Xeon).", "Our DFT code, r²SCAN DFPT Γ-point phonons, permittivity and Born charges with their ground state (10 atoms, 96 k-points, further k-points of its own for the field's response): 20 s on 16 vCPUs (Intel Xeon).", "pydefect, finite-size charge corrections, 87 runs: 2 to 4 s each on 4 vCPUs, summing to 3.5 min.", "Its runs, timed or not, include those on the perfect crystal, and the semilocal search for the defect's structures."]}}